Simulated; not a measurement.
{"formula": "C4H5ON2Br", "space_group": "P-1", "property": "spin–orbit splittings at the band edges", "method": {"name": "r²SCAN with spin–orbit coupling", "program": "dft", "known_error": "In our tests on 11 semiconductors with no atom heavier than tellurium, r²SCAN's split-off energies were typically 5% under the measured ones (in Carrier and Wei, arXiv:cond-mat/0403409), while its gaps are usually too narrow, and its spin splittings have had only one test against measurement (Sakano et al., arXiv:1205.3005)."}, "notes": ["The bands, and so the gap, were made self-consistent with spin–orbit coupling, with no atom moved.", "The crystal has an inversion, which with time reversal keeps every level twofold, so no band's spins are split.", "The remaining notes are on the crystal's structure and ground state.", "In a crystal of molecules, the gap in r²SCAN+rVV10 was typically 35 to 45% narrower than by G₀W₀ in our tests."], "structure": {"cell": {"a": 6.25, "b": 7.079, "c": 7.188, "alpha": 93.84, "beta": 99.32, "gamma": 116.56}, "sites": [["C", "2i", 0.0406, 0.1065, 0.2551], ["C", "2i", 0.1399, 0.0988, 0.7867], ["C", "2i", 0.2514, 0.0984, 0.3548], ["C", "2i", 0.3993, 0.1951, 0.8845], ["H", "2i", 0.4169, 0.1499, 1.0264], ["H", "2i", 0.3887, 0.7662, 0.5117], ["H", "2i", 0.4843, 0.3686, 0.8982], ["H", "2i", 0.5017, 0.1407, 0.8045], ["H", "2i", 0.5183, 0.4034, 0.3791], ["O", "2i", 0.0503, 0.2272, 0.7189], ["N", "2i", 0.201, 0.8979, 0.3695], ["N", "2i", 0.4724, 0.2663, 0.4338], ["Br", "2i", 0.014, 0.3511, 0.2064]], "relaxed_in": "r²SCAN+rVV10", "starting_structure": "a measured one from the Crystallography Open Database"}, "values": {"r²SCAN_gap_without_the_coupling_eV": 4.11, "r²SCAN_gap_with_the_coupling_eV": 4.11, "valence_top_at": "Γ", "conduction_bottom_at": "Γ", "valence_spin_splitting_meV": 0, "valence_spin_splitting_coefficient_α_eV_Å": 0, "conduction_spin_splitting_meV": 0, "conduction_spin_splitting_coefficient_α_eV_Å": 0}, "ground_state": {"method": "r²SCAN+rVV10", "program": "dft", "energy_above_hull_meV_per_atom": 396, "magnetic_order": "none"}, "notes_on_the_results": {"notes": ["Without the coupling, neither edge is a threefold level that lies clear of the other bands, so no split-off energy is given.", "The remaining notes are on the crystal's structure and ground state.", "Its volume ends 8% smaller than in the measured structure from which it began. The calculation leaves out thermal and zero-point expansion."]}, "run_times": {"this_property": ["r²SCAN single point, 2 runs (26 atoms): 10 s (168 k-points) and 15 s (48 k-points) on 16 vCPUs (AMD EPYC).", "r²SCAN single point with band energies, 2 runs (26 atoms, 48 k-points): 5 s (bands at 7 k-points) and 8 s (bands at 154 k-points) on 16 vCPUs (AMD EPYC).", "r²SCAN+SOC single point with band energies (26 atoms, 48 k-points, with a search for the band edges over many further k-points): 11 s on 16 vCPUs (AMD EPYC).", "Together these used 13 vCPU-minutes."]}}